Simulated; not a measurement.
{"material": "amorphous SnO₂", "defect": "Mo in place of Sn", "method": "These results are calculated by density functional theory, in the hybrid HSE06 unless a key names another functional. The film is modelled by 6 periodic cells, with no surface, which were chosen from 8 for a low energy and a wide gap. First the learned potential PET-MAD-S 1.6 quenched them from the melt at about 60 K/ps, with springs to keep hot anions from pairing. r²SCAN then aged each by keeping whichever of over 100 local disturbances lowered it, and r²SCAN+rVV10 relaxed it to zero stress. Plain r²SCAN then relaxed its atoms once more. Each site is a random Sn atom of a cell. The film only relaxes about the defect, and isn't melted or annealed with it, so an impurity that was there during growth may be bonded otherwise. Our plane-wave PAW DFT code relaxed each charge at fixed volume and spin, first in r²SCAN (500 eV) from distorted starts and from the neighbouring charges' structures, and then in HSE06 (450 eV) from the best of those, at the k-point (¼, ¼, ¼), with Γ too for the band edges. Spin–orbit coupling and zero-point motion are left out. Charged cells have Kumagai and Oba's correction, and vertical levels that of Gake et al., both in our own code, with the film's dielectric constants from perturbation theory in r²SCAN, at Γ in one to three of its cells.", "known_error": "In our tests, mostly on vacancies, H and main-group guests in oxides and nitrides, a site's thermodynamic level in HSE06 moved by 0.05 eV in VASP at the same structures (root mean square), by 0.2 in a cell four times as large, and by 0.2 with 60% more starts, which moved a mean of six sites by 0.1. Most hardly moved, and a few by 1 eV or more. Those starts moved HSE06's vertical levels by 0.4 eV, and formation energies in both HSE06 and r²SCAN by 0.2, apart from two sites in Si₃N₄. Where we compared them, HSE06's gaps of such cells lay from about 1.5 eV under measured ones (SiO₂ and AlN) to about 1 over (Nb₂O₅), so whether a level near an edge is in a real film's gap isn't settled.", "check_against_measurements": "In HSE06, eleven vertical levels in amorphous oxides were 0.9 eV from measured absorption, photoemission and detrapping energies (root mean square), which misses our bar of 0.6, though an absorption also has the attraction that these leave out. The error in a change was 1.2 eV, against 2.1 for predicting none. HSE06's thermodynamic levels in two silicate glasses failed against redox potentials in melts: under 80% of pairs were in order, and changes were worse than predicting none. A melt compensates each charge and these cells don't, and the errors follow the defect's charge, by about 1 eV for each unit.", "definitions": "A level is the Fermi level at which two relaxed charges are equal in energy, whatever barrier lies between them. A vertical level keeps the atoms of its first charge, and has no attraction between electron and hole. Each method's edges are its own highest filled and lowest empty levels of the same cell with nothing added. They can be tail states, and they and the film's own traps can lie on the miscoordinated atoms that a fast quench leaves. U is the level at which a charge gains an electron less that at which it loses one. It is given only at sites where every carrier is on or beside the defect, and the spin on the Mo changes in both steps with no bond between anions made or broken, so its mean needn't be the difference of the mean levels. A carrier counts as spread if under about half of it lies in a sphere of 15 atoms' volume. So small a cell can't hold a shallow, hydrogen-like state. A state with no unpaired electron is spin-restricted. Each method has its own state of each charge, which is the lowest that it found, except that one with a spread carrier has to be 0.7 eV lower to count, and one with a carrier trapped elsewhere 0.5 eV. Charges that weren't tried can be lower, as the film itself can trap further carriers. A bond is any contact within 0.45 Å of the covalent radii's sum that no third atom bridges at over 80°. Formation energies have the Fermi level at the method's own valence edge, and exchange atoms with bcc Mo and grey Sn. They leave out what the glass itself gained, where undoing the defect shows a gain. If the Mo held all the change, its formal valence would be the charge plus 4.", "charges_tried": ["+2", "+1", "0", "−1"], "sites": 6, "levels": [{"charges": "+2/+1", "above_valence_edge_in_hse06_ev": {"mean": 2.2, "standard_deviation": 0.3, "sites": 6}, "below_conduction_edge_in_hse06_ev": {"mean": 0.11, "standard_deviation": 0.25, "sites": 6}, "above_valence_edge_by_site_in_hse06_ev": [2.62, 1.71, 2.29, 2.25, 2.27, 2.05], "above_valence_edge_in_r2scan_ev": {"mean": 1.53, "standard_deviation": 0.3, "sites": 6}, "notes_on_hse06": ["At 2 of the 6 sites it lies above the conduction edge, so charge +1 is at best metastable."]}, {"charges": "+1/0", "above_valence_edge_in_hse06_ev": {"mean": 2.88, "standard_deviation": 0.32, "sites": 5}, "below_conduction_edge_in_hse06_ev": {"mean": -0.6, "standard_deviation": 0.26, "sites": 5}, "above_valence_edge_by_site_in_hse06_ev": [null, 2.68, 2.77, 2.6, 2.98, 3.39], "above_valence_edge_in_r2scan_ev": {"mean": 2.08, "standard_deviation": 0.3, "sites": 4}, "notes_on_hse06": ["At 5 of the 6 sites it lies above the conduction edge, so charge 0 is at best metastable.", "At 1 of the 6 sites there is no value, as a carrier is spread over the cell at charge 0."]}, {"charges": "0/−1", "above_valence_edge_in_hse06_ev": {"mean": 3.39, "standard_deviation": 0.2, "sites": 2}, "below_conduction_edge_in_hse06_ev": {"mean": -1.01, "standard_deviation": 0.19, "sites": 2}, "above_valence_edge_by_site_in_hse06_ev": [null, null, 3.53, null, null, 3.25], "above_valence_edge_in_r2scan_ev": {"mean": 2.15, "sites": 1}, "notes_on_hse06": ["At 3 of the 6 sites there is no value, as a carrier is spread over the cell at charge −1.", "At 2 of the 6 sites it lies above the conduction edge, so charge −1 is at best metastable.", "At 1 of the 6 sites there is no value, as a carrier is spread over the cell at charge 0 and −1."]}, {"charges": "+1/−1", "above_valence_edge_in_hse06_ev": {"mean": 3.23, "standard_deviation": 0.12, "sites": 2}, "below_conduction_edge_in_hse06_ev": {"mean": -0.86, "standard_deviation": 0.13, "sites": 2}, "above_valence_edge_by_site_in_hse06_ev": [null, null, 3.15, null, null, 3.32], "above_valence_edge_in_r2scan_ev": {"mean": 2.08, "sites": 1}, "notes_on_hse06": ["At 4 of the 6 sites there is no value, as a carrier is spread over the cell at charge −1.", "At 2 of the 6 sites it lies above the conduction edge, so charge −1 is at best metastable."]}], "vertical_levels": [{"from_charge": "+2", "to_charge": "+1", "above_valence_edge_in_hse06_ev": {"mean": 2.64, "sites": 1}, "below_conduction_edge_in_hse06_ev": {"mean": -0.46, "sites": 1}, "above_valence_edge_by_site_in_hse06_ev": [null, 2.64, null, null, null, null], "notes_on_hse06": ["At 5 of the 6 sites there is no value, as a carrier lay away from the defect, the orbital nearest the gap wasn't the defect's, the changed state wasn't found on it, or a calculation failed. The mean leaves such sites out.", "At 1 of the 6 sites it lies within the conduction band."]}, {"from_charge": "+1", "to_charge": "+2", "above_valence_edge_in_hse06_ev": {"mean": 1.02, "standard_deviation": 0.31, "sites": 6}, "below_conduction_edge_in_hse06_ev": {"mean": 1.29, "standard_deviation": 0.23, "sites": 6}, "above_valence_edge_by_site_in_hse06_ev": [1.43, 0.52, 1.21, 0.84, 1.13, 0.98]}, {"from_charge": "0", "to_charge": "+1", "above_valence_edge_in_hse06_ev": {"mean": 1.71, "standard_deviation": 0.19, "sites": 5}, "below_conduction_edge_in_hse06_ev": {"mean": 0.58, "standard_deviation": 0.17, "sites": 5}, "above_valence_edge_by_site_in_hse06_ev": [null, 1.6, 1.7, 1.53, 2.02, 1.68], "notes_on_hse06": ["At 1 of the 6 sites there is no value, as a carrier lay away from the defect, the orbital nearest the gap wasn't the defect's, the changed state wasn't found on it, or a calculation failed. The mean leaves such sites out."]}, {"from_charge": "−1", "to_charge": "0", "above_valence_edge_in_hse06_ev": {"mean": 2.42, "standard_deviation": 0.21, "sites": 2}, "below_conduction_edge_in_hse06_ev": {"mean": -0.05, "standard_deviation": 0.21, "sites": 2}, "above_valence_edge_by_site_in_hse06_ev": [null, null, 2.57, null, null, 2.28], "notes_on_hse06": ["At 4 of the 6 sites there is no value, as a carrier lay away from the defect, the orbital nearest the gap wasn't the defect's, the changed state wasn't found on it, or a calculation failed. The mean leaves such sites out.", "At 1 of the 6 sites it lies within the conduction band."]}], "u_by_charge_in_hse06_ev": {"+1": {"mean": 0.77, "standard_deviation": 0.4, "sites": 5}, "0": {"mean": 0.31, "standard_deviation": 0.64, "sites": 2}}, "states_in_hse06": [{"charge": "+2", "sites_where_it_is_the_lowest_of_the_charges_tried_somewhere_in_the_gap": 6, "sites_by_unpaired_electrons": {"0": 6}, "bonds_of_the_added_Mo": {"O": {"mean_number": 6.0, "mean_length_angstrom": 1.95}}, "formation_energy_in_r2scan_ev": {"mean": -3.98, "standard_deviation": 0.67, "sites": 6}}, {"charge": "+1", "sites_by_where_its_carriers_lie": {"on or beside the defect": 6}, "sites_where_it_is_the_lowest_of_the_charges_tried_somewhere_in_the_gap": 4, "sites_by_unpaired_electrons": {"1": 6}, "sites_by_element_with_most_spin": {"Mo": 6}, "spin_on_the_added_Mo_where_the_state_has_unpaired_electrons": {"mean": 0.78, "standard_deviation": 0.03, "sites": 6}, "bonds_of_the_added_Mo": {"O": {"mean_number": 6.2, "mean_length_angstrom": 2.02}}, "formation_energy_in_r2scan_ev": {"mean": -2.45, "standard_deviation": 0.43, "sites": 6}}, {"charge": "0", "sites_by_where_its_carriers_lie": {"on or beside the defect": 5, "some spread over the cell": 1}, "sites_where_it_is_the_lowest_of_the_charges_tried_somewhere_in_the_gap": 0, "sites_by_unpaired_electrons": {"2": 5}, "sites_by_element_with_most_spin": {"Mo": 5}, "spin_on_the_added_Mo_where_the_state_has_unpaired_electrons": {"mean": 1.57, "standard_deviation": 0.03, "sites": 5}, "bonds_of_the_added_Mo": {"O": {"mean_number": 6.2, "mean_length_angstrom": 2.07}}, "formation_energy_in_r2scan_ev": {"mean": -0.16, "standard_deviation": 0.15, "sites": 4}}, {"charge": "−1", "sites_by_where_its_carriers_lie": {"some spread over the cell": 4, "on or beside the defect": 2}, "sites_where_it_is_the_lowest_of_the_charges_tried_somewhere_in_the_gap": 0, "sites_by_unpaired_electrons": {"3": 2}, "sites_by_element_with_most_spin": {"Mo": 2}, "spin_on_the_added_Mo_where_the_state_has_unpaired_electrons": {"mean": 2.35, "standard_deviation": 0.01, "sites": 2}, "bonds_of_the_added_Mo": {"O": {"mean_number": 6.0, "mean_length_angstrom": 2.11}}, "formation_energy_in_r2scan_ev": {"mean": 2.07, "sites": 1}}], "film": {"cells": 6, "atoms_in_a_cell": {"O": 70, "Sn": 35}, "atoms_of_all_its_cells_by_number_of_bonds_in_r2scan": {"O": {"2": 32, "3": 369, "4": 19}, "Sn": {"5": 31, "6": 161, "7": 18}}, "density_in_r2scan_rvv10_g_per_cm3": 6.65, "static_dielectric_constant_in_r2scan": 14.85, "electronic_dielectric_constant_in_r2scan": 4.44, "gap_in_hse06_ev": 2.31, "gap_in_r2scan_ev": 1.22, "cells_found_to_trap_one_hole_stably_with_nothing_added_in_hse06": "6 of 6", "level_of_that_hole_above_valence_edge_in_hse06_ev": {"mean": 0.95, "standard_deviation": 0.16, "sites": 6}, "cells_found_to_trap_one_electron_stably_with_nothing_added_in_hse06": "0 of 6"}, "run_times": ["a batch of r²SCAN relaxations in our DFT code, 86 runs (105 atoms): 14 to 1,037 s each on 16 vCPUs (AMD EPYC).", "a batch of r²SCAN single points in our DFT code, 6 runs (105 atoms): 9 to 14 s each on 16 vCPUs (AMD EPYC).", "a batch of HSE06 relaxations in our DFT code, 39 runs (105 atoms): 63 to 2,668 s each on 16 vCPUs (AMD EPYC).", "a batch of HSE06 single points in our DFT code, 12 runs (105 atoms): 34 to 861 s each on 16 vCPUs (AMD EPYC)."]}